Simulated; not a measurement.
{"formula": "K4Sr2SiP4", "space_group": "Cc", "property": "relaxed structure and formation energy", "method": {"name": "r²SCAN+rVV10", "program": "dft"}, "notes": ["A learned potential took the relaxation's first steps, and DFT finished it. No distortion of lower symmetry was looked for, except any that an order of spins or orbitals brings, so the crystal may be unstable against one.", "The hull is built from a list of measured and predicted phases of these elements, in the same method. Most of those were relaxed by a learned potential and then loosely by DFT, which in a few left the potential's cell as it was.", "A label such as K1 counts that element's sites, in the structure's order.", "Our list of phases has no other structure of this formula, so none was compared."], "caution": "Some of these results are doubtful; see the notes after them.", "structure": {"cell": {"a": 9.936, "b": 16.961, "c": 7.436, "beta": 93.21}, "sites": [["K", "4a", 0, 0.0703, 0], ["K", "4a", 0.0806, 0.2369, 0.7204], ["K", "4a", 0.0968, 0.4283, 0.5601], ["K", "4a", 0.3001, 0.3553, 0.0248], ["Sr", "4a", 0.0064, 0.2632, 0.2217], ["Sr", "4a", 0.2929, 0.0245, 0.7185], ["Si", "4a", 0.2971, 0.1648, 0.332], ["P", "4a", 0.1047, 0.0994, 0.4122], ["P", "4a", 0.2918, 0.2923, 0.43], ["P", "4a", 0.3005, 0.1589, 0.0204], ["P", "4a", 0.4832, 0.0984, 0.4566]], "relaxed_in": "r²SCAN+rVV10", "before_relaxation": {"source": "a guess, made by putting other elements into another crystal's structure, and relaxing or resizing it with learned potentials", "space_group": "Cc", "cell": {"a": 10.008, "b": 17.065, "c": 7.442, "beta": 93.27}, "sites": [["K", "4a", 0, 0.0702, 0], ["K", "4a", 0.0813, 0.2363, 0.7291], ["K", "4a", 0.0962, 0.4285, 0.5655], ["K", "4a", 0.2989, 0.3555, 0.0288], ["Sr", "4a", 0.0047, 0.2631, 0.2306], ["Sr", "4a", 0.2925, 0.0242, 0.7262], ["Si", "4a", 0.2971, 0.1651, 0.3401], ["P", "4a", 0.1053, 0.0996, 0.4175], ["P", "4a", 0.2909, 0.2922, 0.4366], ["P", "4a", 0.3013, 0.1588, 0.0271], ["P", "4a", 0.4819, 0.0987, 0.4642]]}}, "values": {"formation_energy_eV_per_atom": -0.813, "energy_above_hull_meV_per_atom": 0, "cohesive_energy_eV_per_atom": 3.23, "band_gap_eV": 0.98, "gap_is_direct": true, "least_direct_gap_eV": 0.98, "density_g_per_cm3": 2.57, "volume_Å3_per_atom": 28.44, "magnetic_order": "none", "dimensions_of_bonding": 3, "is_polar": true, "nearest_neighbours_Å": {"Si–P": 2.28, "Sr–P": 3.06, "K–P": 3.14}, "neighbours": {"K1 and K3": "4 P at 3.14 to 3.34 Å [KP₄, with angles of 69 to 150°]", "K2": "6 P at 3.23 to 3.55 Å, 1 Si at 3.42 Å and 2 K at 3.45 and 3.47 Å", "K4": "4 P at 3.20 to 3.33 Å [KP₄, with angles of 71 to 143°]", "Sr1": "5 P at 3.07 to 3.37 Å [distorted SrP₅ square pyramid; 1 more P at 3.80 Å]", "Sr2": "6 P at 3.06 to 3.44 Å and 1 Si at 3.32 Å [SrP₆ octahedron, uneven bonds, angles 68 to 105°]", "Si": "4 P (1 at 2.28, 1 at 2.31 and 2 at 2.32 Å) [SiP₄ tetrahedron]", "P1 and P4": "1 Si at 2.31 to 2.32 Å, 3 Sr at 3.06 to 3.27 Å and 4 K at 3.14 to 3.47 Å", "P2": "1 Si at 2.28 Å, 2 Sr at 3.10 and 3.19 Å and 5 K at 3.14 to 3.38 Å", "P3": "1 Si at 2.32 Å, 3 Sr (1 at 3.20, 1 at 3.37 and 1 at 3.44 Å) and 5 K at 3.29 to 3.55 Å"}, "shortest_distances_of_other_pairs_Å": {"K–Sr": 3.63, "Sr–Sr": 3.81}, "lowest_mixture_of_other_formulas": [{"formula": "K5SiP3", "space_group": "Pnma", "share_of_atoms": 0.545, "formation_energy_eV_per_atom": -0.555, "structure_is_by_analogy": true}, {"formula": "Sr4SiP4", "space_group": "P-43n", "share_of_atoms": 0.273, "formation_energy_eV_per_atom": -1.232, "structure_is_from": "the Materials Project"}, {"formula": "KSrP", "space_group": "Pnma", "share_of_atoms": 0.182, "formation_energy_eV_per_atom": -0.93, "structure_is_from": "OQMD"}], "energy_above_that_mixture_meV_per_atom": -5}, "notes_on_the_results": {"notes": ["Through its 5 P, Sr1 shares edges with 1 Sr and 2 Si, and corners with 6 Sr (Sr–P–Sr 122 to 149°) and 1 Si. Through its 6 P, Sr2 shares faces with 2 Sr and 1 Si, edges with 1 Sr and 1 Si, and corners with 4 Sr (Sr–P–Sr 122 to 149°) and 1 Si. Through its 4 P, Si shares a face with 1 Sr, edges with 3 Sr, and corners with 2 Sr. That count leaves out K.", "The formation energy is relative to bcc K, fcc Sr (ferromagnetic in r²SCAN+rVV10, unlike the real metal; the moments lower that metal by about 8 meV per Sr atom), diamond Si and black P (measured enthalpies usually start from red P or else from white P, which lies higher).", "The relaxed crystal is itself among the listed phases, one built by analogy with a form of Na₄Sr₂SiP₄.", "No moments survive from a start with parallel spins.", "The band gap is direct, at Γ.", "At its size, the gap in r²SCAN+rVV10 is typically 20 to 40% too narrow, by our tests, and can be under half the real one."], "on_the_method": {"known_error": "On compounds with a large volume per atom in our tests, it missed measured formation enthalpies by 0.06 eV per atom and volumes by 1.7% on average. Its competing phases and elements may have used any of our builds. Put on one zero, their energies agreed within 0.13 meV per atom in nine of ten, but about one magnetic run in fifty ended in another state."}}, "run_times": {"relaxation_and_ground_state": ["The learned potential PET-MAD, first guess at the structure, which DFT may not use (22 atoms): 12 s on 4 vCPUs (AMD EPYC).", "r²SCAN+rVV10 single point, 2 runs (22 atoms): 18 s (72 k-points) and 19 s (16 k-points, spin-polarised) on 16 vCPUs (Intel Xeon).", "r²SCAN+rVV10 relaxation (22 atoms, 36 k-points, 5 steps): 23 s on 16 vCPUs (Intel Xeon).", "r²SCAN+rVV10 single point with band energies, 2 runs (22 atoms, 45 k-points): 8 s (bands at 5 k-points) and 42 s (bands at 64 k-points) on 16 vCPUs.", "Together these used 30 vCPU-minutes."]}}